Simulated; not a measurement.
{"formula": "Ca2MnPt3", "space_group": "R-3m", "property": "magnetic moments under pressure", "method": {"name": "r²SCAN, from cells of slightly less and more volume with the shape and atoms relaxed, at 0 K", "program": "dft", "known_error": "In our tests of r²SCAN on three strongly magnetic metals, the net moment's fall with pressure was within 12% of the measured one in two of them, but three times too small in YFe₂, and in 29 crystals whose d ln m/d ln V was 1 or more, another meta-GGA found no magnetic order in half, and typically differed by a factor of two in the rest."}, "notes": ["The values leave out spin–orbit coupling.", "The remaining notes are on the crystal's structure and ground state.", "r²SCAN can give a metal moments that are too large, or that the real one lacks, and can choose the wrong order."], "structure": {"cell": {"a": 5.585, "c": 12.476}, "sites": [["Ca", "6c", 0, 0, 0.3751], ["Mn", "3a", 0, 0, 0], ["Pt", "9d", 0.5, 0, 0.5]], "relaxed_in": "r²SCAN", "starting_structure": "a guess, made by putting other elements into another crystal's structure, and relaxing or resizing it with learned potentials"}, "values": {"log_moment_slope_with_log_volume": 0.45, "hydrostatic_bulk_modulus_GPa": 117}, "ground_state": {"method": "r²SCAN", "program": "dft", "energy_above_hull_meV_per_atom": 0, "magnetic_order": "antiferromagnetic"}, "notes_on_the_results": {"notes": ["With 2% less and more volume (steps of 0.02 in ln V), and the shape and atoms relaxed, in the same magnetic order, the pressure changes by +2.45 and −2.23 GPa, which is a bulk modulus of 117 GPa. Each 1% of volume changes a by 0.33% and c by 0.34%.", "The integral of the spin density's size, which is 0.77 μB per atom, changes by −0.92% when squeezed and by +0.88% when stretched, so d ln m/d ln V is 0.45."]}, "run_times": {"this_property": ["r²SCAN relaxation in a fixed cell, 5 runs (12 atoms, 392 k-points, spin-polarised): from 19 s (1 step) to 25 s (3 steps) on 16 vCPUs (AMD EPYC), summing to 1.8 min."]}}